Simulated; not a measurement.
{"formula": "C14H19N7", "space_group": "P-1", "property": "band gap", "method": {"name": "HSE06, without phonons or spin–orbit coupling, but for the values that name the coupling", "program": "dft", "known_error": "In our tests on crystals of molecules or rare-gas atoms, HSE06's gap was 2 to 4.6 eV narrower than our G₀W₀'s and 3.8 narrower than one measured band gap, though 0.3 above one edge of absorption."}, "notes": ["HSE06's band edges were sought on its k-mesh, at points where the ground state's bands lie at or near their edges, and where its own levels pointed to a narrower gap. So a place that symmetry doesn't fix is usually taken from those bands, and is only rough.", "Coordinates of k are in the reciprocal axes of the conventional cell."], "values": {"band_gap_eV": 5.47, "gap_type": "indirect", "valence_top_at": "zone-boundary point k = (0.5, 0, 0)", "conduction_bottom_at": "zone-boundary point k = (0.5, 0, 0.5)", "least_direct_gap_eV": 5.54, "least_direct_gap_at": "near k = (0.59, 0.06, 0.31)", "band_gap_with_spin_orbit_eV": 5.47}, "structure": {"cell": {"a": 8.594, "b": 9.251, "c": 10.009, "alpha": 80.11, "beta": 66.04, "gamma": 87.67}, "sites": [["C", "2i", 0.0346, 0.454, 0.2189], ["C", "2i", 0.0842, 0.8552, 0.1107], ["C", "2i", 0.0887, 0.8044, 0.9872], ["C", "2i", 0.1617, 0.7514, 0.4314], ["C", "2i", 0.1824, 0.7235, 0.5783], ["C", "2i", 0.2019, 0.4419, 0.1221], ["C", "2i", 0.2367, 0.2932, 0.1527], ["C", "2i", 0.2626, 0.7892, 0.9021], ["C", "2i", 0.2874, 0.2997, 0.4726], ["C", "2i", 0.3097, 0.9159, 0.1971], ["C", "2i", 0.3186, 0.1489, 0.4828], ["C", "2i", 0.353, 0.1139, 0.6077], ["C", "2i", 0.3737, 0.2597, 0.79], ["C", "2i", 0.4423, 0.6896, 0.257], ["H", "2i", -0.0173, 0.784, 0.9608], ["H", "2i", 0.0198, 0.1139, 0.7943], ["H", "2i", 0.0488, 0.4544, 0.7609], ["H", "2i", 0.0672, 0.8357, 0.4382], ["H", "2i", 0.1105, 0.6513, 0.4158], ["H", "2i", 0.2305, 0.8243, 0.5932], ["H", "2i", 0.2222, 0.9982, 0.2492], ["H", "2i", 0.2539, 0.3704, 0.3911], ["H", "2i", 0.2699, 0.6353, 0.5808], ["H", "2i", 0.285, 0.5285, 0.0413], ["H", "2i", 0.2875, 0.3421, 0.8436], ["H", "2i", 0.315, 0.0759, 0.411], ["H", "2i", 0.3233, 0.7512, 0.7969], ["H", "2i", 0.3549, 0.2381, 0.1039], ["H", "2i", 0.3424, 0.1564, 0.8685], ["H", "2i", 0.3847, 0.0123, 0.6607], ["H", "2i", 0.4142, 0.5958, 0.3469], ["H", "2i", 0.4342, 0.9689, 0.1276], ["H", "2i", 0.4303, 0.6506, 0.1638], ["N", "2i", 0.0204, 0.6815, 0.7016], ["N", "2i", 0.1012, 0.2185, 0.2601], ["N", "2i", 0.2474, 0.8675, 0.0948], ["N", "2i", 0.3013, 0.3542, 0.5825], ["N", "2i", 0.3226, 0.8041, 0.3103], ["N", "2i", 0.3398, 0.2384, 0.6643], ["N", "2i", 0.359, 0.8276, 0.9673]], "relaxed_in": "r²SCAN+rVV10", "starting_structure": "a measured one from the Crystallography Open Database"}, "ground_state": {"method": "r²SCAN+rVV10", "program": "dft", "energy_above_hull_meV_per_atom": 235, "band_gap_eV": 4.45, "magnetic_order": "none"}, "notes_on_the_results": {"notes": ["Spin–orbit coupling doesn't change the gap in r²SCAN on this structure, and so is taken not to change HSE06's."]}, "run_times": {"this_property": ["HSE06 single point with band energies (80 atoms, 8 k-points, bands at 5 k-points): 28 s on 32 vCPUs (Intel Xeon).", "r²SCAN single point, 2 runs (80 atoms): 8 s (18 k-points) and 39 s (64 k-points) on 16 vCPUs (Intel Xeon).", "r²SCAN single point with band energies, 3 runs (80 atoms, 18 k-points): from 24 s (bands at 30 k-points) to 46 s (bands at 68 k-points) on 16 vCPUs (Intel Xeon), summing to 1.7 min.", "r²SCAN+SOC single point with band energies (80 atoms, 18 k-points, with a search for the band edges over many further k-points): 36 s on 16 vCPUs (Intel Xeon).", "Together these used 65 vCPU-minutes.", "Of these, the runs added for a study of the band edges with spin–orbit coupling (methods run: r²SCAN, r²SCAN+SOC) used 50 vCPU-minutes.", "A calculation may also rest on runs that weren't added for it."]}}